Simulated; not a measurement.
{"formula": "SrCaMgSbP", "space_group": "Cmc2_1", "property": "band gap", "method": {"name": "HSE06, without phonons or spin–orbit coupling, but for the values that name the coupling", "program": "dft", "known_error": "In our tests on 150 semiconductors to which it gave 1 to 4 eV, HSE06 missed the measured gap by 0.3 eV on average, and was up to about 1 eV too narrow in ionic ones."}, "notes": ["The change that spin–orbit coupling makes to the gap is from HSE06 made self-consistent with it.", "In our tests on 16 gaps under 4 eV, HSE06 with the coupling was 0.2 eV narrower than measured on average, and it can be 1 eV narrower in an ionic crystal.", "Coordinates of k are in the reciprocal axes of the conventional cell."], "structure": {"cell": {"a": 4.39, "b": 16.244, "c": 7.991}, "sites": [["Sr", "4a", 0, 0.0474, 0], ["Ca", "4a", 0, 0.2137, 0.3742], ["Mg", "4a", 0, 0.3971, 0.158], ["Sb", "4a", 0, 0.4307, 0.8022], ["P", "4a", 0, 0.1782, 0.7346]], "relaxed_in": "r²SCAN+rVV10", "starting_structure": "a calculated one from the Open Quantum Materials Database"}, "values": {"band_gap_eV": 1.43, "gap_type": "indirect", "valence_top_at": "Γ", "conduction_bottom_at": "zone-boundary point k = (0, 1, 0)", "least_direct_gap_eV": 1.5, "least_direct_gap_at": "zone-boundary point k = (0, 1, 0)", "band_gap_with_spin_orbit_eV": 1.36, "least_direct_gap_with_spin_orbit_eV": 1.46}, "ground_state": {"method": "r²SCAN+rVV10", "program": "dft", "energy_above_hull_meV_per_atom": 61, "band_gap_eV": 1.14, "band_gap_with_spin_orbit_eV": 1.09, "magnetic_order": "none"}, "run_times": {"this_property": ["HSE06 single point with band energies (10 atoms, 48 k-points, bands at 1 k-point): 19 s on 16 vCPUs (Intel Xeon).", "HSE06 single point (10 atoms, 36 k-points): 17 s on 16 vCPUs (Intel Xeon).", "HSE06+SOC single point (10 atoms, 36 k-points): 2.4 min on 16 vCPUs (Intel Xeon).", "Together these used 48 vCPU-minutes."]}}